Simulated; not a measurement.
{"formula": "InOCl", "space_group": "Pmmn", "property": "Bader charges", "method": {"name": "r²SCAN+rVV10, with Bader's analysis of the density", "program": "our DFT code", "known_error": "In our tests on over 100 crystals, our DFT code's and VASP's mean charges of an element differed by 0.01 e in the median, and by about 0.3 e at most, in perchlorates, where our DFT code's match a calculation with all the electrons."}, "notes": ["A Bader charge is not an oxidation state: in a salt it's usually smaller, and in an alloy it also counts how the atoms share the space.", "Our own script averages the atoms' charges, and gives any maximum of the density on a bond between two like atoms of a non-metal or metalloid to those atoms.", "The remaining notes are on the crystal's structure and ground state.", "The gap in r²SCAN+rVV10 is typically 20 to 30% too narrow, by our tests."], "caution": "The crystal's structure or ground state is in some doubt; see the notes after the results.", "structure": {"origin_choice": 2, "cell": {"a": 3.533, "b": 4.077, "c": 8.064}, "sites": [["In", "2a", 0.25, 0.25, 0.1233], ["O", "2b", 0.25, 0.75, 0.0459], ["Cl", "2b", 0.25, 0.75, 0.6535]], "relaxed_in": "r²SCAN+rVV10", "starting_structure": "a calculated one from the Materials Project"}, "values": {"mean_charges_e": {"In": 1.9, "O": -1.3, "Cl": -0.6}, "mean_basin_volumes_Å3": {"In": 12.8, "O": 14.0, "Cl": 31.3}}, "ground_state": {"method": "r²SCAN+rVV10", "program": "our DFT code", "energy_above_hull_meV_per_atom": 0, "magnetic_order": "none"}, "notes_on_the_results": {"notes": ["The remaining notes are on the crystal's structure and ground state.", "Learned potentials relaxed some other structures of this formula and put them higher, and DFT didn't calculate them, so one may still be lower."]}, "run_times": {"this_property": ["Our DFT code, r²SCAN+rVV10 single point with Bader charges (6 atoms, 336 k-points): 11 s on 4 vCPUs (AMD EPYC)."]}}